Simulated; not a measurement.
{"formula": "Mn2GaCrO6", "space_group": "P1", "property": "relaxed structure and formation energy", "method": {"name": "r²SCAN+U (U = 1.7 eV on Mn and 1 eV on Cr)", "program": "dft", "known_error": "On oxides and halides with a U in our tests, it missed measured formation enthalpies by 0.03 eV per atom and volumes by 1% on average. Its competing phases and elements may have used one too. Put on one zero, their energies agreed within 0.13 meV per atom in nine of ten, but about one magnetic run in fifty ended in another state."}, "notes": ["A learned potential took the relaxation's first steps, and DFT finished it. No distortion of lower symmetry was looked for, except any that an order of spins or orbitals brings, so the crystal may be unstable against one.", "The hull is built from a list of measured and predicted phases of these elements, in the same method. Most of those were relaxed by a learned potential and then loosely by DFT, which in a few left the potential's cell as it was.", "The energies of the metals with a U, and of O₂, F₂ and Cl₂, each have a shift that is fitted to measured formation enthalpies.", "A label such as Mn1 counts that element's sites, in the structure's order.", "The formation energy is relative to Mn's fitted energy, α-Ga, Cr's fitted energy and O₂'s fitted energy.", "Our list of phases has no other structure of this formula, so none was compared.", "Its gap is called direct or indirect in the zone of the magnetic cell, which is twice as large as the crystal's primitive cell and folds its bands.", "In our tests on oxides, the gap in r²SCAN with a U missed measured ones by 0.5 eV on average, and was about as often too wide as too narrow.", "r²SCAN+U can choose the wrong magnetic order, or give one to a crystal that really has none."], "caution": "Some of these results are doubtful; see the notes after them.", "structure": {"cell": {"a": 4.979, "b": 5.032, "c": 5.335, "alpha": 64.53, "beta": 62.24, "gamma": 61.12}, "sites": [["Mn", "1a", 0, 0, 0], ["Mn", "1a", 0.4931, 0.5001, 0.5108], ["Ga", "1a", 0.1933, 0.2104, 0.3911], ["Cr", "1a", 0.693, 0.7009, 0.9131], ["O", "1a", 0.097, 0.4226, 0.6952], ["O", "1a", 0.28, 0.9275, 0.1903], ["O", "1a", 0.4078, 0.8046, 0.6984], ["O", "1a", 0.5839, 0.308, 0.2033], ["O", "1a", 0.8065, 0.0842, 0.7201], ["O", "1a", 0.8879, 0.5874, 0.2214]], "relaxed_in": "r²SCAN+U (U = 1.7 eV on Mn and 1 eV on Cr)", "before_relaxation": {"source": "a calculated one from the Alexandria database", "space_group": "P1", "cell": {"a": 5.08, "b": 5.121, "c": 5.427, "alpha": 64.19, "beta": 62.15, "gamma": 60.92}, "sites": [["Mn", "1a", 0, 0, 0], ["Mn", "1a", 0.493, 0.496, 0.5126], ["Ga", "1a", 0.1948, 0.2069, 0.3878], ["Cr", "1a", 0.696, 0.6959, 0.9099], ["O", "1a", 0.0978, 0.4153, 0.6941], ["O", "1a", 0.2844, 0.9195, 0.1923], ["O", "1a", 0.4047, 0.8004, 0.7013], ["O", "1a", 0.5856, 0.3027, 0.2048], ["O", "1a", 0.8074, 0.0805, 0.7202], ["O", "1a", 0.8883, 0.584, 0.2196]]}}, "values": {"formation_energy_eV_per_atom": -2.101, "energy_above_hull_meV_per_atom": 60, "band_gap_eV": 1.15, "gap_is_direct": false, "least_direct_gap_eV": 1.19, "density_g_per_cm3": 5.45, "volume_Å3_per_atom": 9.99, "magnetic_order": "antiferromagnetic", "kind_of_order_is_decided_in_this_method": true, "net_moment_μB_per_formula_unit": 0.0, "dimensions_of_bonding": 3, "is_polar": true, "nearest_neighbours_Å": {"Mn–O": 1.9, "Ga–O": 1.91, "Cr–O": 1.96}, "neighbours": {"Mn1 and Mn2": "6 O at 1.90 to 2.24 Å [MnO₆ octahedron, uneven bonds, angles 79 to 102°]", "Ga": "6 O at 1.91 to 2.15 Å [GaO₆ octahedron, uneven bonds, angles 76 to 103°]", "Cr": "6 O at 1.96 to 2.05 Å [CrO₆ octahedron, angles 78 to 100°]", "O1 and O2": "2 Mn (1 at 1.90 and 1 at 2.16 to 2.24 Å), 1 Cr at 1.96 to 2.02 Å and 1 Ga at 1.91 to 2.07 Å", "O3, O4, O5 and O6": "2 Mn at 1.93 to 2.13 Å, 1 Cr at 1.97 to 2.05 Å and 1 Ga at 1.93 to 2.15 Å"}, "shortest_distances_of_other_pairs_Å": {"Mn–Cr": 2.72, "Mn–Ga": 2.78, "Ga–Cr": 3.58, "Mn–Mn": 3.59}, "lowest_mixture_of_other_formulas": [{"formula": "Mn3CrO6", "space_group": "Ia-3", "share_of_atoms": 0.667, "formation_energy_eV_per_atom": -2.129, "structure_is_from": "our own calculations"}, {"formula": "Ga2O3", "space_group": "C2/m", "share_of_atoms": 0.25, "formation_energy_eV_per_atom": -2.176, "structure_is_from": "the Materials Project"}, {"formula": "Cr2O3", "space_group": "R-3c", "share_of_atoms": 0.083, "formation_energy_eV_per_atom": -2.375, "structure_is_from": "the Materials Project"}], "energy_above_that_mixture_meV_per_atom": 60}, "notes_on_the_results": {"notes": ["Through its 6 O, Mn1 shares a face with 1 Ga, edges with 3 Cr, and corners with 6 Mn (Mn–O–Mn 129 to 133°) and 3 Ga. Through its 6 O, Mn2 shares a face with 1 Cr, edges with 3 Ga, and corners with 6 Mn (Mn–O–Mn 129 to 133°) and 3 Cr. Through its 6 O, Ga shares a face with 1 Mn, edges with 3 Mn, and corners with 3 Mn and 6 Cr. Through its 6 O, Cr shares a face with 1 Mn, edges with 3 Mn, and corners with 3 Mn and 6 Ga.", "In rougher runs, whose k-points may differ, another magnetic order lies only 2.8 meV per Mn or Cr atom above the one that is given, and has a gap in r²SCAN+U that is about 0.7 eV narrower.", "Occupations of the d shells' natural orbitals, out of 1 for each spin, with U = 1 eV on Cr and 1.7 eV on Mn: Mn1, majority 1.00, 0.99 × 2, 0.97, 0.49 and minority 0.24, 0.15, 0.08, 0.07, 0.05; Mn2, majority 1.00, 0.99 × 2, 0.97, 0.51 and minority 0.23, 0.15, 0.08, 0.06 × 2; Cr, majority 0.98, 0.97 × 2, 0.31, 0.30 and minority 0.24 × 2, 0.09 × 3.", "The electrons with a U may settle in several states, and this is the lowest that a search found in this cell."]}, "run_times": {"relaxation_and_ground_state": ["The learned potential PET-OMat, first guess at the structure, which DFT may not use (10 atoms): 12 s on 4 vCPUs (AMD EPYC).", "r²SCAN+U single point, 4 runs (spin-polarised): from 15 s (20 atoms, 24 k-points, light settings) to 22 s (10 atoms, 100 k-points) on 4 vCPUs (AMD EPYC), summing to 73 s.", "r²SCAN+U single point, 43 runs (spin-polarised): from 10 s (10 atoms, 210 k-points, light settings) to 51 s (20 atoms, 192 k-points) on 16 vCPUs (AMD EPYC), summing to 14 min.", "r²SCAN+U search for the lowest filling of the orbitals, 2 runs (spin-polarised, light settings): 16 s (20 atoms, 18 k-points) and 24 s (10 atoms, 3×3×3 k-mesh) on 4 vCPUs (AMD EPYC).", "r²SCAN+U relaxation, 8 runs (spin-polarised): from 21 s (10 atoms, 100 k-points, 8 steps) to 69 s (20 atoms, 108 k-points, 7 steps) on 16 vCPUs (AMD EPYC), summing to 5.9 min.", "r²SCAN+U single point with band energies, 3 runs (20 atoms, 192 k-points, spin-polarised): from 31 s (bands at 15 k-points) to 85 s (bands at 191 k-points) on 16 vCPUs (AMD EPYC), summing to 2.7 min.", "Together these used 6.2 vCPU-hours."]}}